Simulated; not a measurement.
{"series": "A free film of a compound in the phase polar orthorhombic (Pca2₁) with (111) faces, 5 layers of cations thick, in a 1×2 cell, at its crystal's own lattice, with 1 × (O²⁻ added on the polarisation's positive face and O²⁻ taken off on its negative one) in the cell", "what_changes": "the compound", "about": "These values are gathered from the members' own records, and the series may have further members that aren't given here. A pair of members is compared in the methods that have both. The methods disagree on it if two put it in opposite orders, each by more than any stated margin, and it's otherwise too close to tell if one is within that margin. Signs are counted likewise. A percentage is null where the mean size is within the margin. Agreement between methods doesn't show that they're right.", "quantities": [{"quantity": "the mean surface energy of its two faces, in J/m²", "methods_and_checks": ["Single points, in VASP unless another code is named, on r²SCAN+rVV10 structures that the learned potential PET-MAD searched, at 0 K with static nuclei. One-shot HSE06 is HSE06's energy and levels on r²SCAN+rVV10's orbitals, without self-consistency. It hasn't been checked against measurements. A search with twice the effort, from another seed, found a lower form, by over 0.02 J/m², in 3 of 34 films with an ending or moved ions that keep their phase. The largest gain was 0.09 J/m², or 8% of their mean surface energy. The records give the forms so found, but a film with no such start may have missed as much."], "members": [{"member": "HfO2", "r²SCAN+rVV10": 1.682, "r²SCAN": 1.427, "PBEsol": 1.337, "LDA": 1.583, "one-shot HSE06": 1.294}, {"member": "ZrO2", "r²SCAN+rVV10": 1.514, "r²SCAN": 1.281, "PBEsol": 1.22, "LDA": 1.46, "one-shot HSE06": 1.188}, {"member": "Hf0.5Zr0.5O2", "r²SCAN+rVV10": 1.596, "r²SCAN": 1.349, "PBEsol": 1.282, "LDA": 1.533, "one-shot HSE06": 1.24}], "agreement": {"margin": 0.02, "all methods": {"on_each_member's_sign": {"agree": 3, "disagree": 0}, "on_each_pair's_order": {"agree": 3, "disagree": 0}}, "r²SCAN against r²SCAN+rVV10": {"on_each_member's_sign": {"agree": 3, "disagree": 0}, "on_each_pair's_order": {"agree": 3, "disagree": 0}, "mean_difference": -0.245, "mean_absolute_difference_as_percent_of_the_mean_size": 15.3, "mean_absolute_difference_in_changes_between_members_as_percent_of_their_mean_size": 13.1}, "PBEsol against r²SCAN+rVV10": {"on_each_member's_sign": {"agree": 3, "disagree": 0}, "on_each_pair's_order": {"agree": 3, "disagree": 0}, "mean_difference": -0.318, "mean_absolute_difference_as_percent_of_the_mean_size": 19.9, "mean_absolute_difference_in_changes_between_members_as_percent_of_their_mean_size": 30.4}, "LDA against r²SCAN+rVV10": {"on_each_member's_sign": {"agree": 3, "disagree": 0}, "on_each_pair's_order": {"agree": 3, "disagree": 0}, "mean_difference": -0.072, "mean_absolute_difference_as_percent_of_the_mean_size": 4.5, "mean_absolute_difference_in_changes_between_members_as_percent_of_their_mean_size": 26.8}, "one-shot HSE06 against r²SCAN+rVV10": {"on_each_member's_sign": {"agree": 3, "disagree": 0}, "on_each_pair's_order": {"agree": 3, "disagree": 0}, "mean_difference": -0.357, "mean_absolute_difference_as_percent_of_the_mean_size": 22.3, "mean_absolute_difference_in_changes_between_members_as_percent_of_their_mean_size": 36.9}}}, {"quantity": "the film's energy over the compound's usual crystal, in meV per cation", "methods_and_checks": ["Single points, in VASP unless another code is named, on r²SCAN+rVV10 structures that the learned potential PET-MAD searched, at 0 K with static nuclei. One-shot HSE06 is HSE06's energy and levels on r²SCAN+rVV10's orbitals, without self-consistency. It hasn't been checked against measurements. A search with twice the effort, from another seed, found a lower form, by over 0.02 J/m², in 3 of 34 films with an ending or moved ions that keep their phase. The largest gain was 0.09 J/m², or 8% of their mean surface energy. The records give the forms so found, but a film with no such start may have missed as much."], "members": [{"member": "HfO2", "r²SCAN+rVV10": 516.3, "r²SCAN": 461.7, "PBEsol": 434.9, "LDA": 492.4, "one-shot HSE06": 434.6}, {"member": "ZrO2", "r²SCAN+rVV10": 467.2, "r²SCAN": 415.8, "PBEsol": 400.8, "LDA": 457.0, "one-shot HSE06": 401.7}, {"member": "Hf0.5Zr0.5O2", "r²SCAN+rVV10": 490.9, "r²SCAN": 436.9, "PBEsol": 418.3, "LDA": 477.6, "one-shot HSE06": 417.5}], "agreement": {"margin": 3.0, "all methods": {"on_each_member's_sign": {"agree": 3, "disagree": 0}, "on_each_pair's_order": {"agree": 3, "disagree": 0}}, "r²SCAN against r²SCAN+rVV10": {"on_each_member's_sign": {"agree": 3, "disagree": 0}, "on_each_pair's_order": {"agree": 3, "disagree": 0}, "mean_difference": -53.3, "mean_absolute_difference_as_percent_of_the_mean_size": 10.9, "mean_absolute_difference_in_changes_between_members_as_percent_of_their_mean_size": 6.5}, "PBEsol against r²SCAN+rVV10": {"on_each_member's_sign": {"agree": 3, "disagree": 0}, "on_each_pair's_order": {"agree": 3, "disagree": 0}, "mean_difference": -73.5, "mean_absolute_difference_as_percent_of_the_mean_size": 14.9, "mean_absolute_difference_in_changes_between_members_as_percent_of_their_mean_size": 30.5}, "LDA against r²SCAN+rVV10": {"on_each_member's_sign": {"agree": 3, "disagree": 0}, "on_each_pair's_order": {"agree": 3, "disagree": 0}, "mean_difference": -15.8, "mean_absolute_difference_as_percent_of_the_mean_size": 3.2, "mean_absolute_difference_in_changes_between_members_as_percent_of_their_mean_size": 27.9}, "one-shot HSE06 against r²SCAN+rVV10": {"on_each_member's_sign": {"agree": 3, "disagree": 0}, "on_each_pair's_order": {"agree": 3, "disagree": 0}, "mean_difference": -73.5, "mean_absolute_difference_as_percent_of_the_mean_size": 15.0, "mean_absolute_difference_in_changes_between_members_as_percent_of_their_mean_size": 33.0}}}, {"quantity": "the film's gap, in eV", "methods_and_checks": ["Single points, in VASP unless another code is named, on r²SCAN+rVV10 structures that the learned potential PET-MAD searched, at 0 K with static nuclei. One-shot HSE06 is HSE06's energy and levels on r²SCAN+rVV10's orbitals, without self-consistency. The crystals' ionisation energies in HSE06, one-shot or self-consistent, against 9 from photoemission on oxides and GaN: 7% off on average (our mark is 10%), and 3 are too large in size; the changes between them are 71% off (mark 50%), and 24 of 27 go the right way. This missed our marks. A search with twice the effort, from another seed, found a lower form, by over 0.02 J/m², in 3 of 34 films with an ending or moved ions that keep their phase. The largest gain was 0.09 J/m², or 8% of their mean surface energy. The records give the forms so found, but a film with no such start may have missed as much. One-shot gaps are wider than self-consistent ones by 10% in TiO2, 32% in CeO2, and within 5% of them in our other compounds that had both."], "members": [{"member": "HfO2", "r²SCAN+rVV10": 4.34, "one-shot HSE06": 5.58}, {"member": "ZrO2", "r²SCAN+rVV10": 3.95, "one-shot HSE06": 5.15}, {"member": "Hf0.5Zr0.5O2", "r²SCAN+rVV10": 4.2, "one-shot HSE06": 5.41}], "agreement": {"margin": 0.05, "one-shot HSE06 against r²SCAN+rVV10": {"on_each_member's_sign": {"agree": 3, "disagree": 0}, "on_each_pair's_order": {"agree": 3, "disagree": 0}, "mean_difference": 1.22, "mean_absolute_difference_as_percent_of_the_mean_size": 29.2, "mean_absolute_difference_in_changes_between_members_as_percent_of_their_mean_size": 10.3}}}, {"quantity": "the crystal's ionisation energy through the film's faces, as their mean, in eV", "methods_and_checks": ["Single points, in VASP unless another code is named, on r²SCAN+rVV10 structures that the learned potential PET-MAD searched, at 0 K with static nuclei. One-shot HSE06 is HSE06's energy and levels on r²SCAN+rVV10's orbitals, without self-consistency. The crystals' ionisation energies in HSE06, one-shot or self-consistent, against 9 from photoemission on oxides and GaN: 7% off on average (our mark is 10%), and 3 are too large in size; the changes between them are 71% off (mark 50%), and 24 of 27 go the right way. This missed our marks. A search with twice the effort, from another seed, found a lower form, by over 0.02 J/m², in 3 of 34 films with an ending or moved ions that keep their phase. The largest gain was 0.09 J/m², or 8% of their mean surface energy. The records give the forms so found, but a film with no such start may have missed as much. One-shot gaps are wider than self-consistent ones by 10% in TiO2, 32% in CeO2, and within 5% of them in our other compounds that had both."], "members": [{"member": "HfO2", "r²SCAN+rVV10": 7.42, "one-shot HSE06": 8.17}, {"member": "ZrO2", "r²SCAN+rVV10": 7.24, "one-shot HSE06": 7.98}, {"member": "Hf0.5Zr0.5O2", "r²SCAN+rVV10": 7.2, "one-shot HSE06": 7.95}], "agreement": {"margin": 0.05, "one-shot HSE06 against r²SCAN+rVV10": {"on_each_member's_sign": {"agree": 3, "disagree": 0}, "on_each_pair's_order": {"agree": 2, "disagree": 0, "too_close_to_tell": 1}, "mean_difference": 0.747, "mean_absolute_difference_as_percent_of_the_mean_size": 10.2, "mean_absolute_difference_in_changes_between_members_as_percent_of_their_mean_size": 4.5}}}, {"quantity": "the energy of the change from the bare film, in eV for each pair of charges", "methods_and_checks": ["Single points, in VASP unless another code is named, on r²SCAN+rVV10 structures that the learned potential PET-MAD searched, at 0 K with static nuclei. One-shot HSE06 is HSE06's energy and levels on r²SCAN+rVV10's orbitals, without self-consistency. It hasn't been checked against measurements. A search with twice the effort, from another seed, found a lower form, by over 0.02 J/m², in 3 of 34 films with an ending or moved ions that keep their phase. The largest gain was 0.09 J/m², or 8% of their mean surface energy. The records give the forms so found, but a film with no such start may have missed as much."], "members": [{"member": "HfO2", "r²SCAN+rVV10": -0.912, "r²SCAN": -0.841, "PBEsol": -0.953, "LDA": -0.96, "one-shot HSE06": -0.706}, {"member": "ZrO2", "r²SCAN+rVV10": -0.856, "r²SCAN": -0.772, "PBEsol": -0.81, "LDA": -0.848, "one-shot HSE06": -0.654}, {"member": "Hf0.5Zr0.5O2", "r²SCAN+rVV10": -0.75, "r²SCAN": -0.727, "PBEsol": -0.776, "LDA": -0.649, "one-shot HSE06": -0.624}], "agreement": {"margin": 0.03, "all methods": {"on_each_member's_sign": {"agree": 3, "disagree": 0}, "on_each_pair's_order": {"agree": 2, "disagree": 0, "too_close_to_tell": 1}}, "r²SCAN against r²SCAN+rVV10": {"on_each_member's_sign": {"agree": 3, "disagree": 0}, "on_each_pair's_order": {"agree": 3, "disagree": 0}, "mean_difference": 0.0593, "mean_absolute_difference_as_percent_of_the_mean_size": 7.1, "mean_absolute_difference_in_changes_between_members_as_percent_of_their_mean_size": 37.7}, "PBEsol against r²SCAN+rVV10": {"on_each_member's_sign": {"agree": 3, "disagree": 0}, "on_each_pair's_order": {"agree": 3, "disagree": 0}, "mean_difference": -0.007, "mean_absolute_difference_as_percent_of_the_mean_size": 4.5, "mean_absolute_difference_in_changes_between_members_as_percent_of_their_mean_size": 53.7}, "LDA against r²SCAN+rVV10": {"on_each_member's_sign": {"agree": 3, "disagree": 0}, "on_each_pair's_order": {"agree": 3, "disagree": 0}, "mean_difference": 0.0203, "mean_absolute_difference_as_percent_of_the_mean_size": 6.2, "mean_absolute_difference_in_changes_between_members_as_percent_of_their_mean_size": 92.0}, "one-shot HSE06 against r²SCAN+rVV10": {"on_each_member's_sign": {"agree": 3, "disagree": 0}, "on_each_pair's_order": {"agree": 2, "disagree": 0, "too_close_to_tell": 1}, "mean_difference": 0.178, "mean_absolute_difference_as_percent_of_the_mean_size": 21.2, "mean_absolute_difference_in_changes_between_members_as_percent_of_their_mean_size": 49.4}}}, {"quantity": "the mean surface stress, in N/m", "methods_and_checks": ["Single points, in VASP unless another code is named, on r²SCAN+rVV10 structures that the learned potential PET-MAD searched, at 0 K with static nuclei. One-shot HSE06 is HSE06's energy and levels on r²SCAN+rVV10's orbitals, without self-consistency. It hasn't been checked against measurements. A search with twice the effort, from another seed, found a lower form, by over 0.02 J/m², in 3 of 34 films with an ending or moved ions that keep their phase. The largest gain was 0.09 J/m², or 8% of their mean surface energy. The records give the forms so found, but a film with no such start may have missed as much."], "members": [{"member": "HfO2", "r²SCAN+rVV10": 3.61}, {"member": "ZrO2", "r²SCAN+rVV10": 3.32}, {"member": "Hf0.5Zr0.5O2", "r²SCAN+rVV10": 3.94}]}, {"quantity": "the vacuum's level beside the polarisation's negative face, over that beside its positive one, in eV", "methods_and_checks": ["Single points, in VASP unless another code is named, on r²SCAN+rVV10 structures that the learned potential PET-MAD searched, at 0 K with static nuclei. One-shot HSE06 is HSE06's energy and levels on r²SCAN+rVV10's orbitals, without self-consistency. It hasn't been checked against measurements. A search with twice the effort, from another seed, found a lower form, by over 0.02 J/m², in 3 of 34 films with an ending or moved ions that keep their phase. The largest gain was 0.09 J/m², or 8% of their mean surface energy. The records give the forms so found, but a film with no such start may have missed as much."], "members": [{"member": "HfO2", "r²SCAN+rVV10": -0.41, "r²SCAN": -0.41, "PBEsol": -0.37, "LDA": -0.36}, {"member": "ZrO2", "r²SCAN+rVV10": -0.29, "r²SCAN": -0.29, "PBEsol": -0.26, "LDA": -0.25}, {"member": "Hf0.5Zr0.5O2", "r²SCAN+rVV10": -0.26, "r²SCAN": -0.26, "PBEsol": -0.22, "LDA": -0.22}], "agreement": {"margin": 0.05, "all methods": {"on_each_member's_sign": {"agree": 3, "disagree": 0}, "on_each_pair's_order": {"agree": 2, "disagree": 0, "too_close_to_tell": 1}}, "r²SCAN against r²SCAN+rVV10": {"on_each_member's_sign": {"agree": 3, "disagree": 0}, "on_each_pair's_order": {"agree": 2, "disagree": 0, "too_close_to_tell": 1}, "mean_difference": 0.0, "mean_absolute_difference_as_percent_of_the_mean_size": 0.0, "mean_absolute_difference_in_changes_between_members_as_percent_of_their_mean_size": 0.0}, "PBEsol against r²SCAN+rVV10": {"on_each_member's_sign": {"agree": 3, "disagree": 0}, "on_each_pair's_order": {"agree": 2, "disagree": 0, "too_close_to_tell": 1}, "mean_difference": 0.0367, "mean_absolute_difference_as_percent_of_the_mean_size": 11.5, "mean_absolute_difference_in_changes_between_members_as_percent_of_their_mean_size": 6.7}, "LDA against r²SCAN+rVV10": {"on_each_member's_sign": {"agree": 3, "disagree": 0}, "on_each_pair's_order": {"agree": 2, "disagree": 0, "too_close_to_tell": 1}, "mean_difference": 0.0433, "mean_absolute_difference_as_percent_of_the_mean_size": 13.5, "mean_absolute_difference_in_changes_between_members_as_percent_of_their_mean_size": 6.7}}}, {"quantity": "the polar shift in the film's middle, as a percentage of the crystal's", "methods_and_checks": ["Single points, in VASP unless another code is named, on r²SCAN+rVV10 structures that the learned potential PET-MAD searched, at 0 K with static nuclei. One-shot HSE06 is HSE06's energy and levels on r²SCAN+rVV10's orbitals, without self-consistency. It hasn't been checked against measurements. A search with twice the effort, from another seed, found a lower form, by over 0.02 J/m², in 3 of 34 films with an ending or moved ions that keep their phase. The largest gain was 0.09 J/m², or 8% of their mean surface energy. The records give the forms so found, but a film with no such start may have missed as much."], "members": [{"member": "HfO2", "r²SCAN+rVV10": 106.0}, {"member": "ZrO2", "r²SCAN+rVV10": 107.0}, {"member": "Hf0.5Zr0.5O2", "r²SCAN+rVV10": 108.0}]}]}